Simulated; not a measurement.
{"formula": "Mg3PdPt2In3", "space_group": "P-62m", "property": "orbital make-up of the electronic states", "method": {"name": "r²SCAN, with Löwdin's projections of the states", "program": "our DFT code", "known_error": "In our tests on 61 crystals, our DFT code and VASP agreed within 0.05 eV on a centre and 1 point on a share nine times in ten, but another choice of orbitals often changes a share by 10 to 60% of itself, and typically moves a centre by 0.1 eV, or by 0.3 for an early metal's d and 0.7 for a metal's p."}, "notes": ["Our DFT code projects the states on free atoms' orbitals, made orthogonal by Löwdin's method, and our own script averages over energy, so counts and shares are approximate.", "A shell's centre is the mean energy of the middle 80% of its filled states, over all its element's atoms, and its marks are the means around their 10% and 90% points. Its count includes its share of the bonds, so a formally empty shell has one too.", "Energies are from the Fermi level, and states are counted down to −12 eV, or −17 for In 5s and In 5p. A shell may have gaps between its marks, so its centre is a mean and needn't be a level. Weight in a distant band can pull a mark far out, and the centre too.", "Densities of states are of both spins, and are converged to about 5%, except beside narrow peaks and in dips. Those at the Fermi level are averaged over about 0.1 eV, so beside a steep edge they take in its tail.", "The rest of the states lies in shells that aren't named, such as most elements' outer s, or in no orbital, as between the atoms. Most metals' empty p shells aren't projected on, so their neighbours' counts and shares take in part of that weight.", "These states are calculated without spin–orbit coupling, which would split In 5p and Pt 5d."], "values": {"filled_shells": {"Pd 4d": {"electrons_per_atom": 9.4, "centre_eV": -3.53, "lower_mark_eV": -4.8, "upper_mark_eV": -2.3}, "Pt 5d": {"electrons_per_atom": 9.3, "centre_eV": -3.12, "lower_mark_eV": -4.3, "upper_mark_eV": -1.8}, "In 5s": {"electrons_per_atom": 1.3, "centre_eV": -5.9, "lower_mark_eV": -8.4, "upper_mark_eV": -1.3}, "In 5p": {"electrons_per_atom": 2.5, "centre_eV": -3.27, "lower_mark_eV": -6.6, "upper_mark_eV": -0.5}}, "states_at_the_fermi_level_per_eV_per_atom": 0.31, "mean_states_per_eV_per_atom_in_ranges_from_the_fermi_level": {"−1.5 to 0 eV": 0.4, "−0.3 to 0 eV": 0.31, "0 to 0.3 eV": 0.3, "0 to 1.5 eV": 0.3}, "shares_at_the_fermi_level_percent": {"In 5p": 49, "Pt 5d": 13, "In 5s": 9, "Pd 4d": 4, "the rest": 24}, "states_at_the_fermi_level_per_eV_per_atom_of_its_element": {"Pd 4d": 0.12, "Pt 5d": 0.19, "In 5s": 0.088, "In 5p": 0.45}}, "structure": {"cell": {"a": 7.596, "c": 3.364}, "sites": [["Mg", "3f", 0.3906, 0, 0], ["Pd", "1a", 0, 0, 0], ["Pt", "2d", "1/3", "2/3", 0.5], ["In", "3g", 0.7183, 0, 0.5]], "relaxed_in": "r²SCAN", "starting_structure": "a calculated one from the Alexandria database"}, "ground_state": {"method": "r²SCAN", "program": "our DFT code", "energy_above_hull_meV_per_atom": 51, "magnetic_order": "none"}, "notes_on_the_results": {"notes": ["Within 1.5 eV of the Fermi level the density of states, per eV and atom and averaged over about 0.1 eV, is highest (0.56) at −0.55 eV. Within 1.5 eV of the Fermi level it is lowest (0.26) at +1.20 eV."]}, "run_times": {"this_property": ["Our DFT code, r²SCAN single point with density of states (9 atoms, 396 k-points, 2,000-point k-mesh for the density of states): 21 s on 16 vCPUs (AMD EPYC)."]}}